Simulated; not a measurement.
{"formula": "LuNi", "space_group": "Pnma", "property": "relaxed structure and ground state", "method": {"name": "r²SCAN", "program": "dft", "in_general": "The crystal is relaxed with density functional theory in a plane-wave PAW code, using r²SCAN, a meta-GGA functional, with spin. DFT starts from a learned potential's guess (PET-MAD or PET-OMat) where that lies near the starting structure, and from the starting structure too where the guess goes far. A few collinear magnetic orders are tried wherever a moment survives, and the relaxation keeps the starting symmetry unless such an order lowers it. All this is at 0 K, for perfectly ordered crystals, without zero-point energy, spin–orbit coupling, a Hubbard U or long-range dispersion forces."}, "values": {"volume_Å3_per_atom": 18.42, "density_g_per_cm3": 10.53, "formation_energy_eV_per_atom": -0.453, "cohesive_energy_eV_per_atom": 4.94, "band_gap_eV": 0.0, "magnetic_order": "none"}, "structure": {"cell": {"a": 6.919, "b": 4.011, "c": 5.31}, "sites": [["Lu", "4c", 0.1795, 0.25, 0.1317], ["Ni", "4c", 0.0361, 0.25, 0.6252]], "relaxed_in": "r²SCAN", "starting_structure": "a calculated one from the Materials Project", "before_relaxation": {"space_group": "Pnma", "cell": {"a": 6.887, "b": 4.015, "c": 5.297}, "sites": [["Lu", "4c", 0.1798, 0.25, 0.1321], ["Ni", "4c", 0.0355, 0.25, 0.626]]}}, "notes_on_the_results": {"notes": ["Relaxed LuNi: space group Pnma, 8 atoms in the primitive cell, 18.42 Å³ per atom, 10.53 g/cm³", "Neighbours: Lu has 7 Ni at 2.80 to 2.87 Å and 6 Lu (4 at 3.47 and 2 at 3.49 Å). Ni has 2 Ni at 2.46 Å (109° apart) and 7 Lu at 2.80 to 2.87 Å.", "Formation energy: −0.453 eV per atom, from hcp Lu (space group P6_3/mmc, ferromagnetic in r²SCAN, unlike the real metal; the moments lower it by about 25 meV per atom) and ferromagnetic fcc Ni (space group Fm-3m).", "Cohesive energy: 4.94 eV per atom, from free atoms. The elements' own are Lu 4.33, Ni 4.65. The calculated values leave out spin–orbit coupling, which lowers the cohesive energy of this crystal by 0.11 eV per atom, to 4.83. That estimate has only the changes in the elements' own cohesive energies.", "Magnetism: no moments. No lower state came from starting with parallel or opposed spins.", "Band gap (r²SCAN): none, so it is a metal. The density of states at the Fermi level, averaged over about 0.1 eV, is 0.58 per eV per atom."]}, "run_times": {"this_calculation": ["r²SCAN single point, 10 runs (8 atoms): from 15 s (224 k-points, light settings) to 41 s (224 k-points, spin-polarised, light settings) on 4 vCPUs (AMD EPYC), summing to 4.6 min.", "r²SCAN single point, 2 runs (16 atoms, 128 k-points, spin-polarised, light settings): 14 to 16 s each on 16 vCPUs (AMD EPYC).", "r²SCAN relaxation (8 atoms, 280 k-points, 6 steps): 14 s on 16 vCPUs (AMD EPYC).", "r²SCAN single point with band energies (8 atoms, 280 k-points, bands at 256 k-points): 11 s on 16 vCPUs (AMD EPYC).", "Together these used 33 vCPU-minutes."]}}